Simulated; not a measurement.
{"formula": "SrAg3Zn2", "space_group": "Cmcm", "property": "plasma frequency and Fermi velocity", "method": {"name": "r²SCAN", "program": "The DFT code and BoltzTraP2 26.3.1", "known_error": "In our tests on 28 metals, its plasma frequencies missed the measured ones by 13% in the median and were mostly too high, most of all in the magnets Fe and FeSn, at 1.7 and 2.6 times the measured."}, "notes": ["BoltzTraP2 interpolated the bands from 1015 irreducible k-points. The sums over the Fermi surface are at 300 K, without spin–orbit coupling. The plasma frequency is Drude's, unscreened. All electrons are taken to have one mean free path λ, which isn't calculated. Correlations that make electrons heavier are left out."], "values": {"plasma_frequency_eV": 4.69, "rms_fermi_velocity_1e5_m_per_s": 6.91, "resistivity_times_mean_free_path_1e-16_ohm_m2": 16.7, "lowest_plasma_frequency_eV": 3.44, "highest_plasma_frequency_eV": 5.38, "resistivity_times_mean_free_path_along_best_axis_1e-16_ohm_m2": 13.0, "resistivity_times_mean_free_path_along_worst_axis_1e-16_ohm_m2": 27.3}, "structure": {"cell": {"a": 10.567, "b": 8.979, "c": 5.291}, "sites": [["Sr", "4c", 0, 0.1816, 0.25], ["Ag", "4c", 0, 0.5577, 0.25], ["Ag", "8g", 0.1916, 0.769, 0.25], ["Zn", "8e", 0.2785, 0, 0]], "relaxed_in": "r²SCAN", "starting_structure": "a calculated one from the Alexandria database"}, "ground_state": {"method": "r²SCAN", "program": "dft", "energy_above_hull_meV_per_atom": 10, "magnetic_order": "none"}, "notes_on_the_results": {"notes": ["The plasma frequency is 5.38 eV along c, 5.03 along b and 3.44 along a, with a root mean square of 4.69. On their own k-mesh, these sums have 0.37 states per eV and atom at the Fermi level.", "The resistivity times λ is 13.0 × 10⁻¹⁶ Ω m² along c, 15.0 along b and 27.3 along a, with a harmonic mean of 16.7."]}, "run_times": {"this_property": ["r²SCAN single point with band energies, 7 runs (12 atoms, 192 k-points): from 11 s (bands at 64 k-points) to 53 s (bands at 1,015 k-points) on 16 vCPUs (AMD EPYC), summing to 3.2 min.", "BoltzTraP2, band interpolation and Boltzmann transport, 4 runs (12 atoms, 6 bands): from 4 s (64 irreducible k-points) to 9 s (1,015 irreducible k-points) on 4 vCPUs, summing to 27 s.", "Together these used 54 vCPU-minutes."]}}